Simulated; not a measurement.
{"formula": "CsCoAcF6", "space_group": "Imma", "property": "Bader charges", "method": {"name": "r²SCAN+U (U = 2.3 eV on Co), with Bader's analysis of the density", "program": "our DFT code", "known_error": "In our tests on over 100 crystals, our DFT code's and VASP's mean charges of an element differed by 0.01 e in the median, and by about 0.3 e at most, in perchlorates, where our DFT code's match a calculation with all the electrons."}, "notes": ["A Bader charge is not an oxidation state: in a salt it's usually smaller, and in an alloy it also counts how the atoms share the space.", "Our own script averages the atoms' charges, and gives any maximum of the density on a bond between two like atoms of a non-metal or metalloid to those atoms.", "The values leave out spin–orbit coupling.", "The remaining notes are on the crystal's structure and ground state.", "In our tests on five chlorides and bromides, the gap in r²SCAN with a U was up to 1.5 eV too narrow. We have tested no fluoride, whose gap may be several eV too narrow.", "r²SCAN+U can choose the wrong magnetic order, or give one to a crystal that really has none."], "structure": {"cell": {"a": 7.639, "b": 8.313, "c": 10.417}, "sites": [["Cs", "4e", 0, 0.25, 0.5833], ["Co", "4c", 0.25, 0.25, 0.25], ["Ac", "4a", 0, 0, 0], ["F", "4e", 0, 0.25, 0.1634], ["F", "4e", 0, 0.25, 0.8761], ["F", "16j", 0.226, 0.0734, 0.3824]], "relaxed_in": "r²SCAN+U (U = 2.3 eV on Co)", "starting_structure": "a calculated one from the Alexandria database"}, "values": {"mean_charges_e": {"Cs": 0.93, "Co": 1.53, "Ac": 2.48, "F": -0.82}, "mean_basin_volumes_Å3": {"Cs": 36.0, "Co": 9.8, "Ac": 21.8, "F": 15.9}}, "ground_state": {"method": "r²SCAN+U", "program": "our DFT code", "energy_above_hull_meV_per_atom": 82, "magnetic_order": "antiferromagnetic"}, "run_times": {"this_property": ["Our DFT code, r²SCAN+U single point with Bader charges (18 atoms, 5×5×5 k-mesh, spin-polarised): 67 s on 16 vCPUs (Intel Xeon)."]}}